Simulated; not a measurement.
{"formula": "ScHfCu2Ge2", "space_group": "P3m1", "property": "electric field gradients and quadrupole couplings", "method": {"name": "r²SCAN", "program": "dft", "known_error": "In our tests on 74 crystals, 83 quadrupole couplings of various elements lay typically 10% from the measured ones, and within 25% four times in five, though small ones can be far off."}, "notes": ["The gradients are for atoms at rest. Vzz is the tensor's principal value of largest size. A coupling is the size of eQVzz/h, for the isotope's tabulated quadrupole moment Q (Stone, IAEA, INDC(NDS)-0833, 2021). A site's number counts its element's sites in the structure's order.", "Spin–orbit coupling is left out, which can move the gradients at and beside Hf. In our tests it moved some heavy elements' by next to nothing, and Bi's in Bi₂Se₃ by over half."], "caution": "Some of these results are doubtful; see the notes after them.", "values": {"sites": {"Sc": {"Vzz_1e21_V_per_m2": -2.26, "asymmetry": 0.0, "isotope": "45Sc", "quadrupole_coupling_size_MHz": 12.0, "highest_NQR_line_MHz": 2.57}, "Hf": {"Vzz_1e21_V_per_m2": -11.8, "asymmetry": 0.0, "isotope": "177Hf", "quadrupole_coupling_size_MHz": 964, "highest_NQR_line_MHz": 207}, "Cu1": {"Vzz_1e21_V_per_m2": 1.1, "asymmetry": 0.0, "Vzz_axis": "along c (towards a neighbouring Ge)", "isotope": "63Cu", "quadrupole_coupling_size_MHz": 5.85, "highest_NQR_line_MHz": 2.92}, "Cu2": {"Vzz_1e21_V_per_m2": 0.75, "asymmetry": 0.0, "Vzz_axis": "along c", "isotope": "63Cu", "quadrupole_coupling_size_MHz": 3.98, "highest_NQR_line_MHz": 1.99}, "Ge1": {"Vzz_1e21_V_per_m2": 4.79, "asymmetry": 0.0, "isotope": "73Ge", "quadrupole_coupling_size_MHz": 22.7, "highest_NQR_line_MHz": 3.78}, "Ge2": {"Vzz_1e21_V_per_m2": 2.86, "asymmetry": 0.0, "isotope": "73Ge", "quadrupole_coupling_size_MHz": 13.6, "highest_NQR_line_MHz": 2.26}}}, "structure": {"cell": {"a": 4.155, "c": 6.443}, "sites": [["Sc", "1a", 0, 0, 0], ["Hf", "1a", 0, 0, 0.4994], ["Cu", "1b", "1/3", "2/3", 0.3091], ["Cu", "1c", "2/3", "1/3", 0.7973], ["Ge", "1b", "1/3", "2/3", 0.7318], ["Ge", "1c", "2/3", "1/3", 0.2301]], "relaxed_in": "r²SCAN", "starting_structure": "a calculated one from the Open Quantum Materials Database"}, "ground_state": {"method": "r²SCAN", "program": "dft", "energy_above_hull_meV_per_atom": 50, "magnetic_order": "none"}, "notes_on_the_results": {"notes": ["By Löwdin's projections, Cu1's d orbitals hold 9.67 electrons, and dxy + dx²−y² − (dxz + dyz)/2 − dz² is −0.06, with z along the axis of Vzz; Cu2's d orbitals hold 9.69 electrons, and dxy + dx²−y² − (dxz + dyz)/2 − dz² is −0.05, with z along the axis of Vzz. These counts move charge from anions to cations, so they compare only between sites with like neighbours, and to about 0.03 electron. A positive imbalance makes Vzz more positive, but uneven p orbitals, which aren't counted, often outweigh it.", "At Sc, Hf, Ge1 and Ge2, a coarser mesh of k-points may change the gradient by up to a quarter, or by 0.04 × 10²¹ V/m² where it is small."]}, "run_times": {"this_property": ["r²SCAN single point with electric field gradients (6 atoms, 5,200 k-points): 39 s on 16 vCPUs (AMD EPYC).", "r²SCAN single point with electric field gradients (6 atoms, 2,250 k-points): 59 s on 4 vCPUs (AMD EPYC).", "r²SCAN single point (6 atoms, 1,125 k-points): 36 s on 4 vCPUs (AMD EPYC).", "Together these used 17 vCPU-minutes."]}}